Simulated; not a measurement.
{"formula": "Cu2PdIn", "space_group": "F-43m", "property": "relaxed structure and formation energy", "method": {"name": "r²SCAN", "program": "dft", "known_error": "On alloys and other crystals with few anions or none in our tests, it missed measured formation enthalpies by 0.05 eV per atom and volumes by 1.5% on average. Its competing phases and elements may have used any of our builds. Put on one zero, their energies agreed within 0.13 meV per atom in nine of ten, but about one magnetic run in fifty ended in another state."}, "notes": ["A learned potential took the relaxation's first steps, and DFT finished it. No distortion of lower symmetry was looked for, except any that an order of spins or orbitals brings, so the crystal may be unstable against one.", "The hull is built from a list of measured and predicted phases of these elements, in the same method. Most of those were relaxed by a learned potential and then loosely by DFT, which in a few left the potential's cell as it was.", "In our tests the cohesive energies of 22 transition metals missed by 0.4 eV per atom on average, and a compound carries its elements' errors in proportion.", "The states at the Fermi level are averaged over about 0.1 eV.", "A label such as Cu1 counts that element's sites, in the structure's order.", "The formation energy is relative to fcc Cu, fcc Pd (ferromagnetic in r²SCAN, unlike the real metal; the moments lower that metal by about 10 meV per Pd atom) and tetragonal In.", "Our list of phases has no other structure of this formula, so none was compared."], "values": {"formation_energy_eV_per_atom": -0.187, "energy_above_hull_meV_per_atom": 99, "cohesive_energy_eV_per_atom": 3.76, "band_gap_eV": 0.0, "states_at_fermi_level_per_eV_per_atom": 0.32, "unenhanced_sommerfeld_coefficient_mJ_per_K2_per_mol_of_atoms": 0.75, "density_g_per_cm3": 9.87, "volume_Å3_per_atom": 14.66, "magnetic_order": "none", "dimensions_of_bonding": 3, "is_polar": false, "nearest_neighbours_Å": {"Cu–Cu": 2.67, "Cu–In": 2.67, "Cu–Pd": 2.67}, "neighbours": {"Cu1": "4 Cu at 2.67 Å, 4 In at 2.67 Å and 6 Pd at 3.08 Å", "Cu2": "4 Cu at 2.67 Å, 4 Pd at 2.67 Å and 6 In at 3.08 Å", "Pd": "10 Cu (4 at 2.67 and 6 at 3.08 Å) and 4 In at 2.67 Å", "In": "10 Cu (4 at 2.67 and 6 at 3.08 Å) and 4 Pd at 2.67 Å"}, "lowest_mixture_of_other_formulas": [{"formula": "Cu", "share_of_atoms": 0.5}, {"formula": "Pd13In9", "space_group": "P-3m1", "share_of_atoms": 0.262, "formation_energy_eV_per_atom": -0.588, "structure_is_by_analogy": true}, {"formula": "Pd2In3", "space_group": "P-3m1", "share_of_atoms": 0.238, "formation_energy_eV_per_atom": -0.556, "structure_is_from": "the Materials Project"}], "energy_above_that_mixture_meV_per_atom": 99}, "structure": {"cell": {"a": 6.167}, "sites": [["Cu", "4a", 0, 0, 0], ["Cu", "4c", 0.25, 0.25, 0.25], ["Pd", "4b", 0.5, 0.5, 0.5], ["In", "4d", 0.75, 0.75, 0.75]], "relaxed_in": "r²SCAN", "before_relaxation": {"source": "a calculated one from the Open Quantum Materials Database", "space_group": "F-43m", "cell": {"a": 6.225}, "sites": [["Cu", "4a", 0, 0, 0], ["Cu", "4c", 0.25, 0.25, 0.25], ["Pd", "4b", 0.5, 0.5, 0.5], ["In", "4d", 0.75, 0.75, 0.75]]}}, "notes_on_the_results": {"notes": ["No lower state came from starting with parallel spins."]}, "run_times": {"relaxation_and_ground_state": ["The learned potential PET-MAD, first guess at the structure, which DFT may not use (4 atoms): 13 s on 4 vCPUs (Intel Xeon).", "r²SCAN single point, 4 runs (4 atoms): from 6 s (8×8×8 k-mesh, light settings) to 8 s (6×6×6 k-mesh, spin-polarised) on 4 vCPUs (Intel Xeon), summing to 28 s.", "r²SCAN relaxation, 2 runs (4 atoms, 4 steps): 9 s (9×9×9 k-mesh) and 19 s (15×15×15 k-mesh) on 4 vCPUs (Intel Xeon).", "r²SCAN single point with band energies (4 atoms, 9×9×9 k-mesh, bands at 132 k-points): 10 s on 4 vCPUs (Intel Xeon).", "Together these used 5.3 vCPU-minutes."]}}